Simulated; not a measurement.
{"formula": "KV2O4(IO3)3", "space_group": "Ima2", "property": "relaxed structure and ground state", "method": {"name": "PBE+U (U = 2.4 eV on V)", "program": "dft", "in_general": "The crystal is relaxed with density functional theory in a plane-wave PAW code, using PBE+U, with spin. That is PBE, a GGA functional, with Dudarev's U of 2.4 eV on V, 2.8 eV on Cr, 3.9 eV on Mn, 3.5 eV on Fe, 3.32 eV on Co, 6.2 eV on Ni, 4.38 eV on Mo and 6.2 eV on W. DFT starts from a learned potential's guess (PET-MAD or PET-OMat) where that lies near the starting structure, and from the starting structure too where the guess goes far. A few collinear magnetic orders are tried wherever a moment survives, and the relaxation keeps the starting symmetry unless such an order, or an order of the orbitals, lowers it. All this is at 0 K, for perfectly ordered crystals, without zero-point energy, spin–orbit coupling or long-range dispersion forces. Each U acts on the metal's d orbitals, made orthogonal to its neighbours' orbitals. The values are those that Wang et al. use (2021, Sci. Rep. 11, 15496), but we refitted V's, Cr's and Fe's to measured enthalpies, since theirs act on other orbitals and are too strong on these. With a U the d electrons can settle in several states. So where a magnetic ion's electrons have a choice of orbitals, or a magnet has little or no gap, the DFT code searches for the lowest state within the cell. Where its orbitals have less symmetry than the crystal, the atoms are free to follow.", "caveats": ["The reference energies of O₂, F₂, Cl₂ and each metal with a U, and most values of U, were fitted to measured formation enthalpies, which may have included this crystal's."]}, "values": {"volume_Å3_per_atom": 16.0, "density_g_per_cm3": 3.99, "formation_energy_eV_per_atom": -1.406, "band_gap_eV": 1.79, "least_direct_gap_eV": 1.79, "magnetic_order": "none"}, "structure": {"cell": {"a": 13.906, "b": 10.616, "c": 8.238}, "sites": [["K", "4b", 0.25, 0.101, 0.0095], ["V", "8c", 0.129, 0.0185, 0.4595], ["I", "4b", 0.25, 0.7159, 0.2085], ["I", "8c", 0.0114, 0.2435, 0.2306], ["O", "4a", 0, 0, 0.4975], ["O", "4b", 0.25, 0.5167, 0.8809], ["O", "4b", 0.25, 0.6511, 0.4116], ["O", "8c", 0.0362, 0.165, 0.9113], ["O", "8c", 0.1033, 0.1123, 0.258], ["O", "8c", 0.0989, 0.6564, 0.7876], ["O", "8c", 0.1475, 0.6184, 0.1252], ["O", "8c", 0.152, 0.1364, 0.5784]], "relaxed_in": "PBE+U (U = 2.4 eV on V)", "starting_structure": "a measured one from the Crystallography Open Database", "before_relaxation": {"space_group": "Ima2", "cell": {"a": 14.136, "b": 10.201, "c": 8.064}, "sites": [["K", "4b", 0.25, 0.1102, 0], ["V", "8c", 0.1285, 0.0163, 0.4576], ["I", "4b", 0.25, 0.7178, 0.2138], ["I", "8c", 0.0088, 0.2446, 0.2306], ["O", "4a", 0, 0, 0.5167], ["O", "4b", 0.25, 0.5158, 0.8722], ["O", "4b", 0.25, 0.6489, 0.4195], ["O", "8c", 0.0384, 0.1574, 0.9034], ["O", "8c", 0.0968, 0.111, 0.2551], ["O", "8c", 0.0973, 0.6564, 0.8021], ["O", "8c", 0.1522, 0.6196, 0.1287], ["O", "8c", 0.1542, 0.1411, 0.5747]]}}, "measured": ["Measured at an unlisted temperature: a = 14.136 Å, b = 10.201 Å and c = 8.064 Å (Sun et al., Journal of the American Chemical Society, 2011; COD 4105915). The relaxed volume is 4.6% larger. In the measured cell, the relaxed fractional coordinates put every atom within 0.15 Å of its measured place."], "notes_on_the_results": {"notes": ["Relaxed KV₂O₄(IO₃)₃: space group Ima2, 38 atoms in the primitive cell, 16.00 Å³ per atom, 3.99 g/cm³", "Neighbours: K has 8 O at 2.79 to 3.30 Å [2 more O at 3.82 Å]. V has 6 O (1 at 1.62, 4 at 1.83 to 2.01 and 1 at 2.37 Å) [VO₆ octahedron, uneven bonds, angles 78 to 101°]. I1 and I2 have 3 O at 1.81 to 1.90 Å [IO₃ trigonal pyramid]. O1 has 2 V at 1.83 Å (160° apart). O2 has 2 V at 1.84 Å (132° apart) and 1 K at 3.30 Å. O3 has 1 I at 1.81 Å and 1 K at 2.79 Å. O4 has 1 I at 1.81 Å and 1 K at 3.16 Å. O5 has 1 I at 1.90 Å, 1 V at 1.97 Å (I–O–V 126°) and 1 K at 2.89 Å. O6 has 1 I at 1.85 Å and 1 V at 2.37 Å (I–O–V 134°). O7 has 1 I at 1.89 Å and 1 V at 2.01 Å (I–O–V 138°). O8 has 1 V at 1.62 Å and 1 K at 3.16 Å. The shortest V–V distance is 3.36 Å.", "Formation energy: −1.406 eV per atom, from bcc K (space group Im-3m), V's fitted energy, solid I₂ (space group Cmce) and O₂'s fitted energy.", "Magnetism: no moments survive from a start with parallel spins.", "Occupations of the d shells' natural orbitals, out of 1 for each spin, with U = 2.4 eV on V: V, 0.39, 0.34, 0.32, 0.30, 0.24 in both spins.", "Band gap (PBE+U): 1.79 eV, direct, at the zone-boundary point k = (1, 0, 0). Here k is in the reciprocal axes of the conventional cell."]}, "run_times": {"this_calculation": ["The learned potential PET-OMat, first guess at the structure, which DFT may not use (38 atoms): 9 s on 4 vCPUs (Intel Xeon).", "PBE+U single point (38 atoms, 3×3×3 k-mesh, spin-polarised): 89 s on 4 vCPUs (AMD EPYC).", "PBE+U relaxation, 3 runs (38 atoms): from 21 s (3×3×3 k-mesh, 6 steps) to 24 s (3×3×3 k-mesh, 9 steps) on 16 vCPUs (AMD EPYC), summing to 66 s.", "PBE+U single point with band energies, 3 runs (38 atoms, 72 k-points): from 16 s (bands at 4 k-points) to 26 s (bands at 35 k-points) on 16 vCPUs (AMD EPYC), summing to 62 s.", "Together these used 41 vCPU-minutes."]}}